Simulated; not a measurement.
{"formula": "Y3CrAl3Ge2", "space_group": "P-62m", "property": "relaxed structure and formation energy", "method": {"name": "r²SCAN", "program": "dft", "known_error": "On magnetic metals in our tests, it missed measured formation enthalpies by 0.08 eV per atom and volumes by 2% on average. Its competing phases and elements may have used any of our builds. Put on one zero, their energies agreed within 0.13 meV per atom in nine of ten, but about one magnetic run in fifty ended in another state."}, "notes": ["A learned potential took the relaxation's first steps, and DFT finished it. No distortion of lower symmetry was looked for, except any that an order of spins or orbitals brings, so the crystal may be unstable against one.", "The hull is built from a list of measured and predicted phases of these elements, in the same method. Most of those were relaxed by a learned potential and then loosely by DFT, which in a few left the potential's cell as it was.", "In our tests the cohesive energies of 22 transition metals missed by 0.4 eV per atom on average, and a compound carries its elements' errors in proportion.", "The states at the Fermi level are averaged over about 0.1 eV.", "Our list of phases has no other structure of this formula, so none was compared.", "r²SCAN puts the magnetic metals Cr, Fe and Co too low in energy beside many of their compounds, so one that has been made can seem unstable, most of all where that element is among its competing phases. In our tests, the formation energies of CoSb, Co₂P, Zr₂Co, HfCo₂, FeGe, FeSi and Cr₃Si lay about 0.1 to 0.2 eV per atom above measured ones, but those of Pt's alloys with Cr or Fe (CrPt₃, FePt, FePt₃ and Fe₃Pt) lay about as far below.", "A non-collinear magnetic order, of which none was calculated, may be lower.", "r²SCAN can give a metal moments that are too large, or that the real one lacks, and can choose the wrong order."], "caution": "Some of these results are doubtful; see the notes after them.", "structure": {"cell": {"a": 6.982, "c": 4.267}, "sites": [["Y", "3f", 0.4133, 0, 0], ["Cr", "1a", 0, 0, 0], ["Al", "3g", 0.764, 0, 0.5], ["Ge", "2d", "1/3", "2/3", 0.5]], "relaxed_in": "r²SCAN", "before_relaxation": {"source": "a calculated one from the Alexandria database", "space_group": "P-62m", "cell": {"a": 6.994, "c": 4.258}, "sites": [["Y", "3f", 0.4142, 0, 0], ["Cr", "1a", 0, 0, 0], ["Al", "3g", 0.7659, 0, 0.5], ["Ge", "2d", "1/3", "2/3", 0.5]]}}, "values": {"formation_energy_eV_per_atom": -0.685, "energy_above_hull_meV_per_atom": 0, "cohesive_energy_eV_per_atom": 4.51, "band_gap_eV": 0.0, "states_at_fermi_level_per_eV_per_atom": 0.21, "unenhanced_sommerfeld_coefficient_mJ_per_K2_per_mol_of_atoms": 0.51, "density_g_per_cm3": 5.02, "volume_Å3_per_atom": 20.02, "magnetic_order": "antiferromagnetic", "kind_of_order_is_decided_in_this_method": true, "net_moment_μB_per_formula_unit": 0.0, "dimensions_of_bonding": 3, "is_polar": false, "nearest_neighbours_Å": {"Cr–Al": 2.7, "Al–Ge": 2.73, "Y–Cr": 2.89}, "neighbours": {"Y": "1 Cr at 2.89 Å, 4 Ge at 3.00 Å, 6 Al (2 at 3.25 and 4 at 3.29 Å) and 4 Y at 3.65 Å", "Cr": "6 Al at 2.70 Å and 3 Y at 2.89 Å", "Al": "2 Cr at 2.70 Å, 2 Ge at 2.73 Å, 2 Al at 2.85 Å and 6 Y (2 at 3.25 and 4 at 3.29 Å)", "Ge": "3 Al at 2.73 Å and 6 Y at 3.00 Å"}, "lowest_mixture_of_other_formulas": [{"formula": "YGe", "space_group": "Cmcm", "share_of_atoms": 0.444, "formation_energy_eV_per_atom": -0.977, "structure_is_from": "the Materials Project"}, {"formula": "YAl2", "space_group": "Fd-3m", "share_of_atoms": 0.333, "formation_energy_eV_per_atom": -0.581, "structure_is_from": "the Materials Project"}, {"formula": "CrAl", "space_group": "Pm-3m", "share_of_atoms": 0.222, "formation_energy_eV_per_atom": -0.232, "structure_is_by_analogy": true}], "energy_above_that_mixture_meV_per_atom": -6}, "notes_on_the_results": {"notes": ["The formation energy is relative to hcp Y (ferromagnetic in r²SCAN, unlike the real metal; the moments lower that metal by about 40 meV per Y atom), antiferromagnetic bcc Cr, fcc Al and diamond Ge.", "In its magnetic order, a distortion shifts atoms by up to 0.04 Å, which is averaged out in the structure that is given.", "It has no gap, as the valence and conduction bands overlap, by at least 0.66 eV."]}, "run_times": {"relaxation_and_ground_state": ["The learned potential PET-OMat, first guess at the structure, which DFT may not use (9 atoms): 8 s on 4 vCPUs (AMD EPYC).", "r²SCAN single point, 6 runs (9 atoms, spin-polarised): from 14 s (96 k-points) to 33 s (588 k-points) on 4 vCPUs (AMD EPYC), summing to 2.3 min.", "r²SCAN single point, 7 runs (spin-polarised): from 15 s (18 atoms, 180 k-points, light settings) to 37 s (36 atoms, 144 k-points) on 16 vCPUs (AMD EPYC), summing to 2.7 min.", "r²SCAN relaxation, 3 runs (spin-polarised): from 12 s (9 atoms, 243 k-points, 5 steps) to 33 s (18 atoms, 112 k-points, 5 steps) on 16 vCPUs (AMD EPYC), summing to 78 s.", "r²SCAN single point with band energies, 2 runs (36 atoms, 144 k-points, spin-polarised): 64 s (bands at 9 k-points) and 1.7 min (bands at 48 k-points) on 16 vCPUs (AMD EPYC).", "Together these used 2.0 vCPU-hours."]}}